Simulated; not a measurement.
{"formula": "Rb2NiPu3O12", "space_group": "P-1", "property": "Bader charges", "method": {"name": "r²SCAN+U (U = 2.4 eV on Ni and 1 eV on Pu), with Bader's analysis of the density", "program": "our DFT code", "known_error": "In our tests on over 100 crystals, our DFT code's and VASP's mean charges of an element differed by 0.01 e in the median, and by about 0.3 e at most, in perchlorates, where our DFT code's match a calculation with all the electrons."}, "notes": ["Sites are numbered by element in the order of the structure's list, and are given only where an element's atoms differ by 0.05 e or more.", "A Bader charge is not an oxidation state: in a salt it's usually smaller, and in an alloy it also counts how the atoms share the space.", "Our own script averages the atoms' charges, and gives any maximum of the density on a bond between two like atoms of a non-metal or metalloid to those atoms.", "The values leave out spin–orbit coupling.", "The remaining notes are on the crystal's structure and ground state.", "In our tests on oxides, the gap in r²SCAN with a U missed measured ones by 0.5 eV on average, and was about as often too wide as too narrow.", "With spin–orbit coupling a gap in r²SCAN+U is usually too narrow, so it needn't be nearer the real one than the gap without.", "r²SCAN+U can choose the wrong magnetic order, or give one to a crystal that really has none.", "With a U, an order of the d orbitals can distort a crystal far more than it really does."], "caution": "The crystal's structure or ground state is in some doubt; see the notes after the results.", "values": {"mean_charges_e": {"Rb": 0.92, "Ni": 1.45, "Pu": 2.76, "O": -0.97}, "charges_of_unlike_sites_e": {"Pu1": 2.79, "Pu2": 2.79, "Pu3": 2.72, "O1": -0.91, "O2": -1.01, "O3": -0.92, "O4": -0.99, "O5": -0.92, "O6": -1.05}, "mean_basin_volumes_Å3": {"Rb": 30.6, "Ni": 8.4, "Pu": 13.6, "O": 15.9}}, "structure": {"cell": {"a": 7.227, "b": 7.304, "c": 7.323, "alpha": 65.17, "beta": 64.91, "gamma": 65.2}, "sites": [["Rb", "2i", 0.3673, 0.3822, 0.358], ["Ni", "1a", 0, 0, 0], ["Pu", "1b", 0, 0, 0.5], ["Pu", "1c", 0, 0.5, 0], ["Pu", "1d", 0.5, 0, 0], ["O", "2i", 0.0441, 0.0719, 0.6902], ["O", "2i", 0.0542, 0.6611, 0.6944], ["O", "2i", 0.0693, 0.69, 0.0501], ["O", "2i", 0.3029, 0.9367, 0.3541], ["O", "2i", 0.3171, 0.9503, 0.9239], ["O", "2i", 0.3328, 0.3194, 0.9356]], "relaxed_in": "r²SCAN+U (U = 2.4 eV on Ni and 1 eV on Pu)", "starting_structure": "a calculated one from the Alexandria database"}, "ground_state": {"method": "r²SCAN+U", "program": "our DFT code", "energy_above_hull_meV_per_atom": 82, "magnetic_order": "ferromagnetic"}, "notes_on_the_results": {"notes": ["The remaining notes are on the crystal's structure and ground state.", "The crystal's relaxation began in space group R-3m with 18 atoms in the primitive cell, and didn't keep that symmetry.", "The ground state's moments on plutonium are the spins alone, without the orbital moments that spin–orbit coupling brings. The real moments on plutonium, and their order, may be quite different, or they may vanish."]}, "run_times": {"this_property": ["Our DFT code, r²SCAN+U single point with Bader charges (18 atoms, 144 k-points, spin-polarised): 1.7 min on 16 vCPUs (Intel Xeon)."]}}